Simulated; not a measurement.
{"formula": "Y11Cu4Al9", "space_group": "Cmmm", "property": "plasma frequency and Fermi velocity", "method": {"name": "r²SCAN", "program": "The DFT code and BoltzTraP2 26.3.1", "known_error": "In our tests on 28 metals, its plasma frequencies missed the measured ones by 13% in the median and were mostly too high, most of all in the magnets Fe and FeSn, at 1.7 and 2.6 times the measured."}, "notes": ["BoltzTraP2 interpolated the bands from 3423 irreducible k-points. The sums over the Fermi surface are at 300 K, without spin–orbit coupling. The plasma frequency is Drude's, unscreened. All electrons are taken to have one mean free path λ, which isn't calculated. Correlations that make electrons heavier are left out."], "values": {"plasma_frequency_eV": 2.67, "rms_fermi_velocity_1e5_m_per_s": 3.03, "resistivity_times_mean_free_path_1e-16_ohm_m2": 23.3, "lowest_plasma_frequency_eV": 1.68, "highest_plasma_frequency_eV": 3.83, "resistivity_times_mean_free_path_along_best_axis_1e-16_ohm_m2": 12.3, "resistivity_times_mean_free_path_along_worst_axis_1e-16_ohm_m2": 51.1}, "structure": {"cell": {"a": 14, "b": 21.038, "c": 3.591}, "sites": [["Y", "2a", 0, 0, 0], ["Y", "4g", 0.3071, 0, 0], ["Y", "4i", 0, 0.1633, 0], ["Y", "4i", 0, 0.3718, 0], ["Y", "8p", 0.2379, 0.1736, 0], ["Cu", "8q", 0.1534, 0.3984, 0.5], ["Al", "2c", 0.5, 0, 0.5], ["Al", "8q", 0.1014, 0.2672, 0.5], ["Al", "8q", 0.1492, 0.069, 0.5]], "relaxed_in": "r²SCAN", "starting_structure": "a calculated one from the Alexandria database"}, "ground_state": {"method": "r²SCAN", "program": "dft", "energy_above_hull_meV_per_atom": 28, "magnetic_order": "none"}, "notes_on_the_results": {"notes": ["The plasma frequency is 3.83 eV along c, 2.00 along a and 1.68 along b, with a root mean square of 2.67. On their own k-mesh, these sums have 0.66 states per eV and atom at the Fermi level.", "The resistivity times λ is 12.3 × 10⁻¹⁶ Ω m² along c, 36.2 along a and 51.1 along b, with a harmonic mean of 23.3."]}, "run_times": {"this_property": ["r²SCAN single point with band energies, 16 runs (24 atoms, 108 k-points): from 20 s (bands at 36 k-points) to 77 s (bands at 685 k-points) on 16 vCPUs (AMD EPYC), summing to 16 min.", "BoltzTraP2, band interpolation and Boltzmann transport, 5 runs (24 atoms): from 2 s (14 bands, 36 irreducible k-points) to 13 s (15 bands, 1,281 irreducible k-points) on 4 vCPUs (AMD EPYC), summing to 25 s.", "BoltzTraP2, band interpolation and Boltzmann transport (24 atoms, 15 bands, 3,423 irreducible k-points): 43 s on 32 vCPUs (AMD EPYC).", "Together these used 4.5 vCPU-hours."]}}